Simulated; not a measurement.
{"formula": "NaPb2BiBr8", "space_group": "P2/m", "property": "spin–orbit splittings at the band edges", "method": {"name": "r²SCAN with spin–orbit coupling", "program": "dft", "known_error": "In our tests on 11 semiconductors with no atom heavier than tellurium, r²SCAN's split-off energies were typically 5% under the measured ones (in Carrier and Wei, arXiv:cond-mat/0403409), while its gaps are usually too narrow, and its spin splittings have had only one test against measurement (Sakano et al., arXiv:1205.3005)."}, "notes": ["The bands, and so the gap, were made self-consistent with spin–orbit coupling, with no atom moved.", "The crystal has an inversion, which with time reversal keeps every level twofold, so no band's spins are split.", "Coordinates of k are in the reciprocal axes of the conventional cell.", "The remaining notes are on the crystal's structure and ground state.", "Without spin–orbit coupling, the gap in r²SCAN+rVV10 of a compound of Pb, Bi or Po can be far wider than the real one, as it is in PbTe and Bi₂Te₃.", "With spin–orbit coupling a gap in r²SCAN+rVV10 is usually too narrow, so it needn't be nearer the real one than the gap without."], "structure": {"cell": {"a": 6.696, "b": 8.734, "c": 7.057, "beta": 90.4}, "sites": [["Na", "1a", 0, 0, 0], ["Pb", "2l", 0.5, 0.2427, 0.5], ["Bi", "1b", 0, 0.5, 0], ["Br", "2m", 0.2481, 0, 0.6552], ["Br", "2n", 0.2292, 0.5, 0.6583], ["Br", "4o", 0.2458, 0.2565, 0.1428]], "relaxed_in": "r²SCAN+rVV10", "starting_structure": "a calculated one from the Alexandria database"}, "values": {"r²SCAN_gap_without_the_coupling_eV": 2.84, "r²SCAN_gap_with_the_coupling_eV": 1.88, "valence_top_at": "zone-boundary point k = (0, 0.5, 0)", "conduction_bottom_at": "zone-boundary point k = (0.5, 0.5, 0)", "valence_spin_splitting_meV": 0, "valence_spin_splitting_coefficient_α_eV_Å": 0, "conduction_spin_splitting_meV": 0, "conduction_spin_splitting_coefficient_α_eV_Å": 0}, "ground_state": {"method": "r²SCAN+rVV10", "program": "dft", "energy_above_hull_meV_per_atom": 37, "magnetic_order": "none"}, "notes_on_the_results": {"notes": ["Without the coupling, the conduction edge at the zone-boundary point k = (0.5, 0, 0) has three levels within 647 meV. With it, the second pair of levels there lies 1.06 eV higher than the first, and the third 1.44 eV higher. The closest fit to one threefold level has a split-off energy of 1.17 eV. That doesn't count as a value, since levels so far apart may be unrelated, and fit by chance.", "Without the coupling, the valence edge isn't a threefold level that lies clear of the other bands, so it gets no split-off energy."]}, "run_times": {"this_property": ["r²SCAN single point, 2 runs (12 atoms): 7 s (24 k-points) and 17 s (96 k-points) on 4 vCPUs (Intel Xeon).", "r²SCAN single point with band energies, 2 runs (12 atoms, 24 k-points): 8 s (bands at 71 k-points) and 14 s (bands at 50 k-points) on 16 vCPUs (Intel Xeon).", "r²SCAN+SOC single point with band energies (12 atoms, 24 k-points, with a search for the band edges over many further k-points): 20 s on 16 vCPUs (Intel Xeon).", "Together these used 13 vCPU-minutes."]}}